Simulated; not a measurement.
{"formula": "Zr2Rh2BiSb", "space_group": "Pm", "property": "Mössbauer parameters", "of": {"nucleus": "121Sb"}, "method": {"name": "r²SCAN", "program": "dft", "known_error": "In our tests its isomer shifts missed 16 measured ones by 0.5 mm/s on average, and its quadrupole couplings missed 83 measured ones of various elements, three of them Sb's, by 10% in the median."}, "notes": ["The parameters are for atoms at rest. Velocities are for the γ ray of 37.13 keV. The coupling is eQVzz, for the ground level's tabulated quadrupole moment Q of −543 mb (Stone, IAEA, INDC(NDS)-0833, 2021). A site's number counts its element's sites in the structure's order.", "The isomer shift is against InSb, from the density at the nucleus by a straight line that is fitted to the measured shifts of 16 sites. In our tests that line put InSb itself at +0.47 mm/s, and not at zero. How well it ranks similar crystals hasn't been tested.", "Spin–orbit coupling is left out, which can move the gradients at and beside Bi and Sb. In our tests it moved some heavy elements' by next to nothing, and Bi's in Bi₂Se₃ by over half.", "Where the asymmetry is near 1, the signs and Vzz's axis say little."], "caution": "Some of these results are doubtful; see the notes after them.", "structure": {"cell": {"a": 11.001, "b": 4.489, "c": 11.008, "beta": 109.49}, "sites": [["Zr", "1a", 0, 0, 0], ["Zr", "1a", 0.2469, 0, 0.751], ["Zr", "1a", 0.4973, 0, 0.5025], ["Zr", "1a", 0.749, 0, 0.2564], ["Zr", "1b", 0.1233, 0.5, 0.3808], ["Zr", "1b", 0.374, 0.5, 0.1274], ["Zr", "1b", 0.6212, 0.5, 0.8754], ["Zr", "1b", 0.8747, 0.5, 0.6269], ["Rh", "1a", 0.002, 0, 0.7516], ["Rh", "1a", 0.2466, 0, 0.5059], ["Rh", "1a", 0.5029, 0, 0.257], ["Rh", "1a", 0.7479, 0, 0.0019], ["Rh", "1b", 0.1245, 0.5, 0.1226], ["Rh", "1b", 0.3694, 0.5, 0.8734], ["Rh", "1b", 0.6183, 0.5, 0.6232], ["Rh", "1b", 0.8742, 0.5, 0.3834], ["Bi", "1a", 0.2483, 0, 0.2532], ["Bi", "1a", 0.4979, 0, 0.0028], ["Bi", "1a", 0.7484, 0, 0.7513], ["Bi", "1b", 0.8741, 0.5, 0.1286], ["Sb", "1a", 0.9983, 0, 0.5031], ["Sb", "1b", 0.1236, 0.5, 0.8762], ["Sb", "1b", 0.3723, 0.5, 0.6271], ["Sb", "1b", 0.6235, 0.5, 0.3784]], "relaxed_in": "r²SCAN", "starting_structure": "a calculated one from the Open Quantum Materials Database"}, "values": {"sites": {"Sb1": {"isomer_shift_mm_per_s": 2.5, "quadrupole_coupling_mm_per_s": 0.23, "Vzz_1e21_V_per_m2": 0.54, "asymmetry": 0.99}, "Sb2": {"isomer_shift_mm_per_s": 2.51, "quadrupole_coupling_mm_per_s": 0.49, "Vzz_1e21_V_per_m2": -1.12, "asymmetry": 0.04, "Vzz_axis": "at 54° to its shortest bond (to Rh)"}, "Sb3": {"isomer_shift_mm_per_s": 2.49, "quadrupole_coupling_mm_per_s": -0.37, "Vzz_1e21_V_per_m2": 0.85, "asymmetry": 0.45, "Vzz_axis": "along b"}, "Sb4": {"isomer_shift_mm_per_s": 2.5, "quadrupole_coupling_mm_per_s": -0.51, "Vzz_1e21_V_per_m2": 1.17, "asymmetry": 0.6, "Vzz_axis": "towards a neighbouring Rh"}}, "mean_isomer_shift_mm_per_s": 2.5}, "ground_state": {"method": "r²SCAN", "program": "dft", "energy_above_hull_meV_per_atom": 1, "magnetic_order": "none"}, "notes_on_the_results": {"notes": ["At Sb1 the asymmetry is so near 1 that the quadrupole coupling and Vzz have no sign.", "By Löwdin's projections, Sb2's valence shell holds 1.51 s and 3.69 p electrons, of which the p orbital along the axis of Vzz holds 1.23 electrons, and the two across it 1.23 each on average; Sb3's valence shell holds 1.51 s and 3.70 p electrons, of which the p orbital along the axis of Vzz holds 1.23 electrons, and the two across it 1.23 each on average; Sb4's valence shell holds 1.51 s and 3.69 p electrons, of which the p orbital along the axis of Vzz holds 1.23 electrons, and the two across it 1.23 each on average. These counts move charge from anions to cations, so they compare only between sites with like neighbours, and to about 0.03 electron. In our tests an imbalance of under 0.2 electron followed the gradient poorly. In a few test crystals an s electron was worth about −19 mm/s of shift, and a p electron +1.", "The remaining notes are on the crystal's structure and ground state.", "Spin–orbit coupling narrows the gap in r²SCAN little, if at all. In our tests on such compounds of Pb, Bi or Po, that gap was typically 20 to 30% narrower than HSE06's, which may itself be too wide."]}, "run_times": {"this_property": ["r²SCAN single point with electric field gradients (24 atoms, 84 k-points): 39 s on 16 vCPUs (AMD EPYC).", "r²SCAN single point (24 atoms, 84 k-points): 57 s on 16 vCPUs (AMD EPYC).", "Together these used 26 vCPU-minutes."]}}